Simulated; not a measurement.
{"film": "amorphous InGaZnO₄", "defect": "one added H", "method": "Plane-wave PAW DFT in VASP 6.6.1, with the potentials In_d, Ga_d_GW, Zn, O and H, at 450 eV, in a periodic amorphous cell of about 72 metal atoms, made self-consistent at the one k-point (¼, ¼, ¼). Each run begins with a rough one in PBEsol, which in a charged cell gives a BRMIX warning, as it starts from neutral atoms. Every run is a single point at a structure that r²SCAN relaxed in our DFT code, in a cell that a learned potential had quenched. A defect's structure is a minimum from a search about one site. It needn't be the lowest there, nor its charge the stable one. The cell has one defect for about 100 O, and a uniform background cancels any charge. Its O are matched to the perfect film's by the least movement, which also names any vacant site, and a distance from the defect is from the nearest of that site and its H. r²SCAN and LAK are meta-GGAs, and HSE06 is a screened hybrid. A shift is a core electron's binding energy, as XPS sees it, less its element's mean in the perfect cell. An initial-state shift has no hole, and is that of the depth of r²SCAN's 1s level, for the metals too. A shift with the hole comes from the cost in total energy of taking an electron from one atom's O 1s, In 3d, Ga 2p or Zn 2p shell and out of the cell, while the valence electrons relax, without spin, and the atoms and the other core electrons are held. That cost less the 1s level's depth is set against its mean over eight O, or two atoms of that metal, drawn at random from the perfect cell, and the difference is added to the initial-state shift. A defect's cell is aligned with the perfect one on the levels of the half of the atoms that lie furthest from the defect. The atoms described are any hydroxyl's O, the nearest metal to any H on metal and, where electrons are trapped, the nearby metal or pair of metals whose spheres gain most s electrons in r²SCAN. Beside an H, those must also match the metals that hold the electrons in our DFT code. If that leaves no O or no metal, the most changed one is added, which is that within 4 Å whose 1s level the defect moves most, up or down. In, Ga and Zn count as bonded to O within 2.65, 2.35 and 2.5 Å, and to H within 2.45, 2.2 and 2.25, and H to O within 1.3.", "film's_making": "The film is modelled by 8 cubic, periodic and stoichiometric cells of 168 atoms, with no surface and no hydrogen of their own. A learned potential cooled each from a melt, at 10 K/ps from 1,900 to 700 K, at no pressure. r²SCAN relaxed the cells to zero pressure, though a cube keeps a shear stress of about 1 GPa, and aged them: it put a vacancy (neutral, and +2) or a proton at each O, or a hydride beside each metal atom, relaxed, undid that and relaxed again, and kept any form that was over 0.04 eV lower with no O–O or metal–metal bond. A wider search can still find lower ones. A sputtered or ALD film isn't made so, and its structure may differ.", "known_errors": "An initial-state shift can have the wrong sign beside a defect: in our first 450 or so defects, r²SCAN's hole added 0.4 to 1.0 eV at a hydroxyl, and took 0.3 to 1.0 eV from a metal with trapped electrons, 0.2 ± 0.1 from a hydride's metal and 0.1 ± 0.2 from an O beside a vacancy. Beside a charged defect that was alone, with no free carriers, the shifts would be roughly 0.2 eV higher for each positive charge and lower for each negative one, which can be 100% of them, and that isn't added. The few drawn atoms leave the zero of the shifts with a hole unsure by about 0.04 eV, or 8% of a shift of 0.5 eV. In five defects' cells, a cutoff of 600 eV or four k-points moved r²SCAN's shifts by at most 0.01 eV, or 2% of their mean size. Between gases, such shifts were within about 5% of those of PySCF with all electrons, though each metal had only two or three gases. No larger cell was tried, and no second code has repeated a film.", "lab_check": "Against hydroxyls' measured O 1s shifts in eight crystalline hydroxides and oxyhydroxides, r²SCAN's were 14% (0.16 eV) off on average, mostly too small, which passes our bar of 25%. LAK's and HSE06's were 12% off. In amorphous InGaZnO₄, ZnGa₂O₄ and ZnAl₂O₄, seven separations of O 1s from a metal's line, less the same in that metal's own oxide, were 92% (0.23 eV) off in r²SCAN, which misses that bar, though the sources themselves scatter by 0.1 to 0.3 eV. The shifts of metal–metal bonds in GaSe and InSe had the right sign and were 33% too small, but are too few for a test. No shift at a vacancy or a hydride was checked.", "series": "XPS shifts: added H atoms in amorphous InGaZnO₄", "cell": {"name": "cell 8, site 126", "atoms_with_no_defect": "In24 Ga24 Zn24 O96", "side_Å": 12.92, "film's_density_g/cm³": 5.84}, "charge": "+1", "hydrogen_is": "a hydroxyl", "atoms_within_4_Å_of_the_defect_or_described_below,_by_their_numbers_in_this_cell,_xyz_in_Å": "H 168: 0.00 0.00 0.00; O 99: 0.09 -0.44 0.86; O 126: 0.53 -0.65 -2.01; Ga 24: 0.03 0.85 2.32; O 137: -2.18 -0.73 -0.95; In 1: -1.38 -2.11 0.63; O 100: 1.96 1.64 -0.53; In 13: 2.03 -1.87 -0.05; Zn 61: -1.21 0.37 -2.46; Ga 37: 1.57 0.91 -2.18; O 151: -0.60 2.44 1.54; O 166: -0.06 1.89 -2.34; O 97: 0.41 -3.05 -0.18; O 167: -2.67 0.71 1.72; Ga 35: -3.24 0.42 -0.02; In 6: 0.73 3.22 0.05; O 119: 1.87 1.20 2.60; O 129: 3.41 -0.60 -0.91; O 124: -0.06 -0.50 3.60; O 76: 2.74 -1.37 1.99; Ga 43: 0.71 -2.06 -3.20; O 134: -3.16 2.21 -0.50; In 22: 3.76 1.04 0.44", "about_this_form": ["A wider search in r²SCAN has since found a lower form at this site and charge."], "atoms": [{"line": "O 1s of atom 99", "is": "a hydroxyl's O", "neighbours_(and_how_many_O_each_metal_has)": "Ga at 1.95 Å (4 O), In at 2.24 Å (6 O), In at 2.57 Å (5 O); H at 0.969 Å", "from_the_defect_Å": 0.97, "in_the_perfect_film": "Ga at 1.83 Å (4 O), In at 2.11 Å (6 O), In at 2.18 Å (5 O)", "moved_from_there_Å": 0.12, "initial-state_shift_in_r²SCAN_eV": 1.24, "of_which_the_change_from_the_perfect_film_eV": 1.73, "shift_with_the_hole_eV": {"r²SCAN": 1.87, "LAK": 2.02, "HSE06": 1.88}}, {"line": "Ga 2p of atom 24", "is": "the most changed metal within 4 Å", "neighbours": "O at 1.87, 1.88, 1.90 and 1.95 Å; nearest metal In at 3.01 Å", "from_the_defect_Å": 2.47, "in_the_perfect_film": "O at 1.83, 1.91, 1.91 and 1.93 Å; nearest metal In at 3.00 Å", "moved_from_there_Å": 0.21, "initial-state_shift_in_r²SCAN_eV": 0.65, "of_which_the_change_from_the_perfect_film_eV": 0.45, "shift_with_the_hole_eV": {"r²SCAN": 0.65, "LAK": 0.66, "HSE06": 0.69}}], "other_atoms_within_4_Å": {"columns": "the atom (and its neighbours), its distance from the defect in Å, its initial-state shift in r²SCAN, and the change in that from the perfect film, in eV", "rows": ["O 126 (Ga2Zn) 2.18 0.23 0.21", "O 137 (In2GaZn) 2.49 0.66 0.13", "In 1 (6 O) 2.60 0.11 0.32", "O 100 (In2Ga) 2.61 0.11 0.17", "In 13 (5 O) 2.76 0.41 0.40", "Zn 61 (4 O) 2.76 0.74 0.24", "Ga 37 (4 O) 2.84 0.28 0.12", "O 151 (In3Ga) 2.95 0.41 0.13", "O 166 (InGaZn) 3.02 0.21 0.10", "O 97 (In2Ga) 3.08 -0.14 0.39", "O 167 (InGa2) 3.26 0.21 0.02", "Ga 35 (4 O) 3.27 0.51 0.03", "In 6 (5 O) 3.30 0.33 0.06", "O 119 (InGa2) 3.42 0.06 0.14", "O 129 (In3) 3.58 0.01 0.11", "O 124 (InGa2) 3.63 0.10 0.26", "O 76 (In2Ga) 3.65 0.10 0.17", "Ga 43 (4 O) 3.87 -0.18 0.18", "O 134 (InGa2) 3.89 0.56 0.00", "In 22 (5 O) 3.93 0.14 0.06"]}, "initial-state_shifts_in_r²SCAN_of_the_cell's_95_O_other_than_a_hydroxyl's": {"mean_change_from_the_perfect_film_of_the_12_within_4_Å_eV": 0.15, "greatest_eV": {"here": 0.99, "at_the_same_sites_in_the_perfect_film": 0.99}, "number_over_+0.8_eV": {"here": 1, "at_the_same_sites_in_the_perfect_film": 1}}, "rough_addition_to_the_shifts_beside_the_defect_if_it_were_alone,_with_no_background_or_free_carriers,_as_a_point_charge_in_the_film's_calculated_static_permittivity_eV": 0.2, "mean_seconds_for_one_hole_on_16_vCPUs,_with_the_last_two_starting_from_r²SCAN's_orbitals": {"the start in PBEsol": 254, "r²SCAN": 414, "LAK": 492, "HSE06": 2693}, "run_times": ["r²SCAN ground state, with core levels and field gradients, in VASP, 2 runs (168 to 169 atoms): 492 to 555 s each on 16 vCPUs (AMD EPYC, Intel Xeon).", "single points with a core hole in r²SCAN, then LAK, then HSE06, in VASP, 2 runs (169 atoms): 3,826 to 3,883 s each on 16 vCPUs (AMD EPYC, Intel Xeon).", "LAK ground state, with core levels and field gradients, in VASP (169 atoms): 936 s on 16 vCPUs (AMD EPYC).", "HSE06 ground state, with core levels and field gradients, in VASP (169 atoms): 2,256 s on 16 vCPUs (Intel Xeon)."]}